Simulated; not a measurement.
{"material": "amorphous Nb₃₅Ta₂₄Ti₁₆Te₂₅ oxide", "nominal_atomic_percent": {"Nb": 10.62, "O": 69.65, "Ta": 7.28, "Te": 7.59, "Ti": 4.86}, "how_its_cells_were_made": "The learned potential PET-MAD-S 1.6 cooled 6 melts of about 100 atoms (starting temperature 3300 to 4500 K) at 72 to 99 K/ps, with its pressure corrected to DFT's, to 45% of their starting temperature, and then to 300 K in a few ps. VASP, in r²SCAN+rVV10 without spin, then relaxed each glass's atoms and volume at 0 K. Springs kept the hot anions from pairing. So fast a quench leaves more disorder than a real glass has, and the composition may really crystallise or unmix.", "cell": "Number 1 of 6. One cell's values scatter about the glass's.", "atoms_in_the_cell": {"Nb": 11, "O": 71, "Ta": 7, "Te": 8, "Ti": 5}, "structure": {"method": "A learned potential's quench, last relaxed in r²SCAN+rVV10 by our DFT code.", "cubic_cell_side_angstrom": 11.441, "positions_angstrom": {"Nb": [[2.56, 8.03, 9.95], [10.55, 1.49, 0.88], [10.59, 6.45, 10.24], [9.06, 9.57, 11.3], [10.87, 0.74, 4.32], [9.33, 5.09, 4.7], [6.75, 5.36, 10.38], [4.92, 9.4, 5.81], [6.14, 11.23, 0.86], [7.32, 9.01, 3.11], [6.38, 5.38, 2.31]], "O": [[9.21, 2.23, 11.3], [6.01, 10.8, 6.35], [8.81, 0.27, 4.84], [6.48, 5.91, 8.38], [3.79, 9.7, 9.86], [5.38, 0.55, 10.73], [0.78, 1.07, 11.21], [7.77, 3.72, 9.51], [10.07, 2.37, 8.74], [2.24, 2.29, 6.64], [4.04, 11.34, 1.89], [0.35, 2.91, 1.4], [1.0, 1.22, 3.64], [7.86, 11.23, 0.23], [1.4, 9.56, 10.85], [10.26, 10.05, 9.52], [4.86, 2.31, 8.05], [5.98, 1.51, 1.88], [2.42, 6.08, 6.82], [9.65, 6.8, 5.41], [3.85, 2.12, 3.9], [8.2, 10.93, 7.59], [4.72, 5.93, 1.69], [2.68, 3.98, 2.36], [8.16, 2.11, 7.03], [0.14, 4.04, 7.06], [8.49, 6.18, 9.86], [4.16, 10.78, 4.38], [5.11, 8.15, 7.29], [5.54, 4.03, 3.29], [8.6, 9.02, 4.42], [10.11, 7.93, 11.38], [5.95, 6.85, 11.03], [6.52, 10.72, 2.94], [4.06, 6.02, 4.44], [3.15, 8.51, 5.32], [11.16, 10.34, 4.41], [3.42, 10.64, 7.14], [7.21, 4.75, 0.77], [10.69, 4.96, 11.1], [10.71, 5.28, 3.35], [0.67, 7.72, 5.37], [10.35, 9.29, 6.81], [3.84, 6.78, 9.17], [4.12, 8.58, 2.61], [5.19, 4.15, 10.15], [5.99, 8.57, 4.65], [6.29, 1.48, 4.88], [3.31, 7.75, 0.2], [8.93, 4.7, 6.7], [10.95, 1.34, 6.19], [7.8, 5.33, 3.77], [2.77, 4.08, 8.52], [10.39, 6.43, 8.3], [9.81, 3.21, 4.88], [1.07, 6.94, 10.18], [8.48, 9.14, 1.64], [10.74, 8.04, 3.06], [1.75, 6.72, 3.14], [8.19, 7.9, 7.5], [1.93, 4.61, 4.9], [4.23, 3.75, 5.88], [1.02, 11.23, 8.42], [8.0, 9.16, 9.89], [2.76, 3.18, 11.24], [6.65, 7.35, 2.35], [10.45, 11.01, 0.31], [9.95, 1.15, 2.57], [1.82, 8.62, 8.15], [3.2, 1.07, 9.54], [5.75, 9.41, 0.69]], "Ta": [[2.32, 6.8, 5.06], [10.07, 2.89, 6.81], [0.43, 10.92, 10.21], [3.77, 3.03, 9.6], [3.74, 4.18, 3.98], [10.43, 8.58, 5.05], [7.56, 0.6, 6.06]], "Te": [[4.77, 6.32, 7.61], [4.05, 1.89, 6.32], [4.54, 11.22, 9.13], [1.61, 10.07, 7.02], [2.19, 2.41, 1.43], [3.11, 10.09, 2.93], [0.11, 6.59, 2.26], [8.38, 2.01, 9.53]], "Ti": [[8.97, 9.45, 8.14], [1.89, 4.19, 6.75], [4.9, 7.71, 1.05], [8.64, 6.22, 7.92], [5.26, 0.99, 3.41]]}}, "density": {"method": "The volume that VASP's r²SCAN+rVV10 gave after the learned potential's quench.", "known_error": "It was 4% from the measured density (root mean square) in 45 oxide glasses and dense films.", "g_per_cm3": 5.19}, "thermal_conductivity": {"method": "Calculated by the harmonic theory of Allen and Feldman, in r²SCAN+rVV10 without spin, by our plane-wave PAW DFT code. That relaxed the cell's atoms again at its volume, to 0.003 eV/Å, and found its force constants by perturbation theory, at 500 eV and Γ. They were interpolated to 4×4×4 wavevectors, with the long-ranged forces of the Born charges. A mode's diffusivity sums its couplings to the others by the heat flux, and we gave that sum's delta function a Gaussian's standard deviation of 1 meV, which is four spacings of the lower half of the modes. The modes have Bose–Einstein statistics, and the structure is frozen at every temperature. Anharmonicity, the long free paths of sound waves, any electrons' heat and a film's interfaces are left out.", "known_error": "It usually reads low, and it failed its check on films. For about 55 bulk oxide glasses at room temperature, it gave a median 0.8 of the measured value, and 0.65 to 1.1 for eight in ten. About a quarter of those were measured as diffusivities, which we multiplied by our own heat capacities. For 19 oxide and nitride films the median was 0.8 too, but that range was 0.5 to 1.6, and it predicted the changes between one laboratory's films no better than assuming none. In–Zn and In–Ga–Zn oxides read 0.45 to 0.75, and no oxide of Hf or Zr could be checked. Other temperatures are nearly unchecked, and the cold values can be much lower still, as Si₃N₄'s was at 100 K.", "cautions": ["Some of these results are doubtful; see the notes after them."], "at_300_k_w_per_m_k": 0.599, "along_x_y_and_z_at_300_k_w_per_m_k": [0.618, 0.561, 0.617], "by_temperature_w_per_m_k": {"100 K": 0.32, "150 K": 0.425, "200 K": 0.501, "250 K": 0.557, "300 K": 0.599, "400 K": 0.654, "500 K": 0.687, "600 K": 0.707}, "notes_on_the_results": {"cautions": ["In this cell, some interpolated modes away from Γ are imaginary, and are left out."]}}, "dielectric_response": {"method": "Perturbation theory in r²SCAN+rVV10 by our DFT code, on a shifted 2×2×2 mesh, with the ions' part from the harmonic modes at Γ. One soft mode can dominate that part in a cell.", "known_error": "These weren't themselves checked against measurements. In 356 oxide cells both constants were a median 2% above those of a method in VASP, whose static constant erred by about 25% against measured oxides. That one was 1.6 to 1.8 times too high for five of nine films with much La or Zr, and only 0.4 to 0.6 of the four highest measured constants, those of Nb₂O₅, SrTa₂O₆, LaLuO₃ and a bismuth borate.", "electronic_dielectric_constant": 4.39, "static_dielectric_constant": 19.9, "mean_born_charges_e": {"Nb": 6.2, "O": -2.41, "Ta": 6.4, "Te": 4.09, "Ti": 5.1}}, "run_times": ["r²SCAN+rVV10 relaxation, perturbation theory with a field and Allen–Feldman sums in our DFT code (102 atoms): 815 s on 16 vCPUs (AMD EPYC)."]}